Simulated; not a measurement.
{"formula": "Cs2TcBr4Cl2", "space_group": "C2/m", "property": "relaxed structure and formation energy", "method": {"name": "r²SCAN+rVV10", "program": "dft"}, "notes": ["The hull is built from a list of measured and predicted phases of these elements, in the same method. Most of those were relaxed by a learned potential and then loosely by DFT, which in a few left the potential's cell as it was.", "In our tests the cohesive energies of 22 transition metals missed by 0.4 eV per atom on average, and a compound carries its elements' errors in proportion.", "The density takes Tc's mass number as 98.", "The formation energy is relative to bcc Cs, hcp Tc, solid Br₂ and Cl₂ molecules.", "Our list of phases has no other structure of this formula, so none was compared.", "Technetium has no stable isotope, so this crystal is radioactive.", "Its gap is called direct or indirect in the zone of the magnetic cell, which is twice as large as the crystal's primitive cell and folds its bands.", "Without a U, the gap in r²SCAN+rVV10 of a compound with moments on an open d shell can be several times too narrow.", "r²SCAN+rVV10 can choose the wrong magnetic order, or give one to a crystal that really has none."], "structure": {"cell": {"a": 12.708, "b": 7.347, "c": 6.136, "beta": 89.65}, "sites": [["Cs", "4i", 0.3308, 0, 0.2565], ["Tc", "2a", 0, 0, 0], ["Br", "8j", 0.0814, 0.244, 0.2338], ["Cl", "4i", 0.1539, 0, 0.7804]], "relaxed_in": "r²SCAN+rVV10", "before_relaxation": {"source": "a calculated one from the Alexandria database", "space_group": "C2/m", "cell": {"a": 13.327, "b": 7.495, "c": 6.747, "beta": 98.56}, "sites": [["Cs", "4i", 0.3431, 0, 0.2263], ["Tc", "2a", 0, 0, 0], ["Br", "8j", 0.0899, 0.2399, 0.2283], ["Cl", "4i", 0.1371, 0, 0.8121]]}}, "values": {"formation_energy_eV_per_atom": -1.476, "energy_above_hull_meV_per_atom": 33, "cohesive_energy_eV_per_atom": 3.34, "band_gap_eV": 1.95, "gap_is_direct": false, "least_direct_gap_eV": 1.98, "density_g_per_cm3": 4.37, "volume_Å3_per_atom": 31.83, "magnetic_order": "antiferromagnetic", "kind_of_order_is_decided_in_this_method": true, "net_moment_μB_per_formula_unit": 0.0, "dimensions_of_bonding": 3, "is_polar": false, "nearest_neighbours_Å": {"Tc–Cl": 2.37, "Tc–Br": 2.52, "Cs–Br": 3.64}, "neighbours": {"Cs": "8 Br at 3.64 to 3.82 Å and 4 Cl (2 at 3.69, 1 at 3.70 and 1 at 3.91 Å) [CsBr₈Cl₄ anticuboctahedron]", "Tc": "2 Cl at 2.37 Å and 4 Br at 2.52 Å [TcCl₂Br₄ octahedron]", "Br": "1 Tc at 2.52 Å and 4 Cs at 3.64 to 3.82 Å", "Cl": "1 Tc at 2.37 Å and 4 Cs (2 at 3.69, 1 at 3.70 and 1 at 3.91 Å)"}, "lowest_mixture_of_other_formulas": [{"formula": "Cs2TcBr6", "space_group": "Fm-3m", "share_of_atoms": 0.667, "formation_energy_eV_per_atom": -1.366, "structure_is_by_analogy": true}, {"formula": "Cs2TcCl6", "space_group": "Fm-3m", "share_of_atoms": 0.333, "formation_energy_eV_per_atom": -1.794, "structure_is_from": "the Materials Project"}], "energy_above_that_mixture_meV_per_atom": 33}, "notes_on_the_results": {"notes": ["DFT reaches this structure both by itself and after a learned potential has taken the relaxation's first steps. No distortion of lower symmetry was looked for, except any that an order of spins or orbitals brings, so the crystal may be unstable against one."], "on_the_method": {"known_error": "On compounds with a large volume per atom in our tests, it missed measured formation enthalpies by 0.06 eV per atom and volumes by 1.7% on average. Its competing phases and elements may have used any of our builds. Put on one zero, their energies agreed within 0.13 meV per atom in nine of ten, but about one magnetic run in fifty ended in another state."}}, "run_times": {"relaxation_and_ground_state": ["The learned potential PET-MAD, first guess at the structure, which DFT may not use (9 atoms): 12 s on 4 vCPUs (AMD EPYC).", "r²SCAN+rVV10 single point, 10 runs: from 4 s (9 atoms, 24 k-points, light settings) to 28 s (9 atoms, 30 k-points, spin-polarised) on 4 vCPUs, summing to 1.7 min.", "r²SCAN+rVV10 single point, 11 runs (spin-polarised): from 5 s (18 atoms, 18 k-points, light settings) to 23 s (18 atoms, 72 k-points) on 16 vCPUs, summing to 1.9 min.", "r²SCAN+rVV10 relaxation, 3 runs (9 atoms, spin-polarised): from 5 s (24 k-points, 2 steps) to 16 s (30 k-points, 5 steps) on 16 vCPUs, summing to 31 s.", "r²SCAN+rVV10 single point with band energies, 2 runs (18 atoms, 72 k-points, spin-polarised): 46 s (bands at 53 k-points) and 68 s (bands at 93 k-points) on 16 vCPUs (Intel Xeon).", "Together these used 77 vCPU-minutes."]}}